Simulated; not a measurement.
{"series": "added Cl, on bare Ir(111)", "what_changes": "the coverage", "about": "These values are gathered from the members' own records, and the series may have further members that aren't given here. A pair of members is compared in the methods that have both. The methods disagree on it if two put it in opposite orders, each by more than any stated margin, and it's otherwise too close to tell if one is within that margin. Signs are counted likewise. A percentage is null where the mean size is within the margin. Agreement between methods doesn't show that they're right.", "quantities": [{"quantity": "the mean energy of 1/2 Cl₂(g) → Cl(surface), in eV", "methods_and_checks": ["r²SCAN+rVV10, on the lowest structures that a search on learned potentials and DFT's relaxations found. A mean or a change counts from the starting surface. RPBE and rev-vdW-DF2 are single points on the r²SCAN+rVV10 structures and lattice, and of those only rev-vdW-DF2 has dispersion. The cell keeps the untreated lattice, so a modified layer can be strained. Energies have no zero-point, thermal or spin–orbit terms, and none is a barrier. Against measurements, r²SCAN+rVV10 overbound atoms on metals by a mean 12% of their bonds (28% for halogens), where RPBE erred by 5%, and its shifts of levels were off by 38%. Both missed our marks."], "members": [{"member": "1.3 per nm², or 1/12 for each (1×1) cell of the unreconstructed face", "note": "The added atoms lie on the surface, and break none of its back bonds.", "r²SCAN+rVV10": -2.07, "RPBE": -1.25, "rev-vdW-DF2": -1.78}, {"member": "3.9 per nm², or 1/4 for each (1×1) cell of the unreconstructed face", "note": "The added atoms lie on the surface, and break none of its back bonds.", "r²SCAN+rVV10": -1.99, "RPBE": -1.17, "rev-vdW-DF2": -1.71}, {"member": "5.2 per nm², or 1/3 for each (1×1) cell of the unreconstructed face", "note": "The added atoms lie on the surface, and break none of its back bonds.", "r²SCAN+rVV10": -1.96, "RPBE": -1.14, "rev-vdW-DF2": -1.68}, {"member": "7.9 per nm², or 1/2 for each (1×1) cell of the unreconstructed face", "note": "The added atoms lie on the surface, and break none of its back bonds.", "r²SCAN+rVV10": -1.87, "RPBE": -1.07, "rev-vdW-DF2": -1.62}, {"member": "11.8 per nm², or 3/4 for each (1×1) cell of the unreconstructed face", "note": "Back bonds broken in the cell: 9. Added atoms that lie beneath a neighbour: 1. Atoms other than H, N, O, S and halogens that lie over 1.2 Å from the starting places that they best match: 1 Ir (up to 5.2 Å; 1 lifted by over 1.5 Å, and at most 2.6). New bonds among the surface's own atoms: 1 Ir–Ir.", "r²SCAN+rVV10": -1.5, "RPBE": -0.8, "rev-vdW-DF2": -1.3}, {"member": "15.7 per nm², or 1 for each (1×1) cell of the unreconstructed face", "note": "Back bonds broken in the cell: 17. Added atoms that lie beneath a neighbour: 5. Atoms other than H, N, O, S and halogens that lie over 1.2 Å from the starting places that they best match: 2 Ir (up to 5.6 Å; 2 lifted by over 1.5 Å, and at most 3.6).", "r²SCAN+rVV10": -1.25, "RPBE": -0.67, "rev-vdW-DF2": -1.07}], "agreement": {"margin": 0.03, "all methods": {"on_each_member's_sign": {"agree": 6, "disagree": 0}, "on_each_pair's_order": {"agree": 14, "disagree": 0, "too_close_to_tell": 1}}, "RPBE against r²SCAN+rVV10": {"on_each_member's_sign": {"agree": 6, "disagree": 0}, "on_each_pair's_order": {"agree": 14, "disagree": 0, "too_close_to_tell": 1}, "mean_difference": 0.757, "mean_absolute_difference_as_percent_of_the_mean_size": 42.7, "mean_absolute_difference_in_changes_between_members_as_percent_of_their_mean_size": 27.9}, "rev-vdW-DF2 against r²SCAN+rVV10": {"on_each_member's_sign": {"agree": 6, "disagree": 0}, "on_each_pair's_order": {"agree": 14, "disagree": 0, "too_close_to_tell": 1}, "mean_difference": 0.247, "mean_absolute_difference_as_percent_of_the_mean_size": 13.9, "mean_absolute_difference_in_changes_between_members_as_percent_of_their_mean_size": 14.5}}}, {"quantity": "the change of the work function, in eV", "methods_and_checks": [{"for": ["1.3 per nm², or 1/12 for each (1×1) cell of the unreconstructed face", "3.9 per nm², or 1/4 for each (1×1) cell of the unreconstructed face", "5.2 per nm², or 1/3 for each (1×1) cell of the unreconstructed face", "7.9 per nm², or 1/2 for each (1×1) cell of the unreconstructed face"], "about": "r²SCAN+rVV10, on the lowest structures that a search on learned potentials and DFT's relaxations found. A mean or a change counts from the starting surface. RPBE and rev-vdW-DF2 are single points on the r²SCAN+rVV10 structures and lattice, and of those only rev-vdW-DF2 has dispersion. The cell keeps the untreated lattice, so a modified layer can be strained. Energies have no zero-point, thermal or spin–orbit terms, and none is a barrier. Against measurements, r²SCAN+rVV10 overbound atoms on metals by a mean 12% of their bonds (28% for halogens), where RPBE erred by 5%, and its shifts of levels were off by 38%. Both missed our marks."}, {"for": ["11.8 per nm², or 3/4 for each (1×1) cell of the unreconstructed face", "15.7 per nm², or 1 for each (1×1) cell of the unreconstructed face"], "about": "r²SCAN+rVV10, on the lowest structures that a search on learned potentials and DFT's relaxations found. A mean or a change counts from the starting surface. RPBE and rev-vdW-DF2 are single points on the r²SCAN+rVV10 structures and lattice, and of those only rev-vdW-DF2 has dispersion. The cell keeps the untreated lattice, so a modified layer can be strained. Energies have no zero-point, thermal or spin–orbit terms, and none is a barrier. Against measurements, r²SCAN+rVV10 overbound atoms on metals by a mean 12% of their bonds (28% for halogens), where RPBE erred by 5%, and its shifts of levels were off by 38%. Both missed our marks. A rebuilt layer's shift of levels depends on the structure that its search ended in, which all the methods share. In 76 such layers a second search moved it by a mean 22% (0.24 eV) in r²SCAN+rVV10, and by up to 2 eV, with a change of sign. It moved 78 plain overlayers' shifts by a mean 4%, and seven of those by 0.05 to 0.5 eV."}], "members": [{"member": "1.3 per nm², or 1/12 for each (1×1) cell of the unreconstructed face", "r²SCAN+rVV10": -0.26, "RPBE": -0.26, "rev-vdW-DF2": -0.28}, {"member": "3.9 per nm², or 1/4 for each (1×1) cell of the unreconstructed face", "r²SCAN+rVV10": -0.62, "RPBE": -0.59, "rev-vdW-DF2": -0.66}, {"member": "5.2 per nm², or 1/3 for each (1×1) cell of the unreconstructed face", "r²SCAN+rVV10": -0.73, "RPBE": -0.69, "rev-vdW-DF2": -0.78}, {"member": "7.9 per nm², or 1/2 for each (1×1) cell of the unreconstructed face", "r²SCAN+rVV10": 0.38, "RPBE": 0.33, "rev-vdW-DF2": 0.21}, {"member": "11.8 per nm², or 3/4 for each (1×1) cell of the unreconstructed face", "r²SCAN+rVV10": 1.05, "RPBE": 0.99, "rev-vdW-DF2": 0.83}, {"member": "15.7 per nm², or 1 for each (1×1) cell of the unreconstructed face", "r²SCAN+rVV10": 1.65, "RPBE": 1.54, "rev-vdW-DF2": 1.36}], "agreement": {"margin": 0.03, "all methods": {"on_each_member's_sign": {"agree": 6, "disagree": 0}, "on_each_pair's_order": {"agree": 15, "disagree": 0}}, "RPBE against r²SCAN+rVV10": {"on_each_member's_sign": {"agree": 6, "disagree": 0}, "on_each_pair's_order": {"agree": 15, "disagree": 0}, "mean_difference": -0.025, "mean_absolute_difference_as_percent_of_the_mean_size": 6.2, "mean_absolute_difference_in_changes_between_members_as_percent_of_their_mean_size": 6.1}, "rev-vdW-DF2 against r²SCAN+rVV10": {"on_each_member's_sign": {"agree": 6, "disagree": 0}, "on_each_pair's_order": {"agree": 15, "disagree": 0}, "mean_difference": -0.132, "mean_absolute_difference_as_percent_of_the_mean_size": 16.8, "mean_absolute_difference_in_changes_between_members_as_percent_of_their_mean_size": 11.5}}}, {"quantity": "the energy to take off Ir(g), in eV", "methods_and_checks": ["r²SCAN+rVV10. Each value is one local removal from the lowest structure that a search found, with ligands from within 5 Å. What stays behind was only relaxed, so a value is an upper bound, and can jump by several eV between members with the atom that was within reach and how well its hole heals. All the methods share those structures, so their agreement doesn't make such a jump a trend in etching. None has been checked against a measurement. RPBE and rev-vdW-DF2 are single points on the r²SCAN+rVV10 structures and lattice, and of those only rev-vdW-DF2 has dispersion. The cell keeps the untreated lattice, so a modified layer can be strained. Energies have no zero-point, thermal or spin–orbit terms, and none is a barrier."], "members": [{"member": "1.3 per nm², or 1/12 for each (1×1) cell of the unreconstructed face", "note": "Bonds cut: 9 Ir–Ir and 1 Ir–Cl.", "r²SCAN+rVV10": 8.91, "RPBE": 7.5, "rev-vdW-DF2": 8.89}, {"member": "3.9 per nm², or 1/4 for each (1×1) cell of the unreconstructed face", "note": "Bonds cut: 9 Ir–Ir and 1 Ir–Cl.", "r²SCAN+rVV10": 8.32, "RPBE": 6.84, "rev-vdW-DF2": 8.29}, {"member": "5.2 per nm², or 1/3 for each (1×1) cell of the unreconstructed face", "note": "Bonds cut: 9 Ir–Ir and 1 Ir–Cl.", "r²SCAN+rVV10": 8.13, "RPBE": 6.65, "rev-vdW-DF2": 8.1}], "agreement": {"margin": 0.03, "all methods": {"on_each_member's_sign": {"agree": 3, "disagree": 0}, "on_each_pair's_order": {"agree": 3, "disagree": 0}}, "RPBE against r²SCAN+rVV10": {"on_each_member's_sign": {"agree": 3, "disagree": 0}, "on_each_pair's_order": {"agree": 3, "disagree": 0}, "mean_difference": -1.46, "mean_absolute_difference_as_percent_of_the_mean_size": 17.2, "mean_absolute_difference_in_changes_between_members_as_percent_of_their_mean_size": 9.0}, "rev-vdW-DF2 against r²SCAN+rVV10": {"on_each_member's_sign": {"agree": 3, "disagree": 0}, "on_each_pair's_order": {"agree": 3, "disagree": 0}, "mean_difference": -0.0267, "mean_absolute_difference_as_percent_of_the_mean_size": 0.3, "mean_absolute_difference_in_changes_between_members_as_percent_of_their_mean_size": 1.3}}}, {"quantity": "the energy to take off IrCl₃(g), in eV", "methods_and_checks": ["r²SCAN+rVV10. Each value is one local removal from the lowest structure that a search found, with ligands from within 5 Å. What stays behind was only relaxed, so a value is an upper bound, and can jump by several eV between members with the atom that was within reach and how well its hole heals. All the methods share those structures, so their agreement doesn't make such a jump a trend in etching. None has been checked against a measurement. RPBE and rev-vdW-DF2 are single points on the r²SCAN+rVV10 structures and lattice, and of those only rev-vdW-DF2 has dispersion. The cell keeps the untreated lattice, so a modified layer can be strained. Energies have no zero-point, thermal or spin–orbit terms, and none is a barrier."], "members": [{"member": "3.9 per nm², or 1/4 for each (1×1) cell of the unreconstructed face", "note": "Bonds cut: 9 Ir–Ir and 9 Ir–Cl. It had none of its 3 ligands, and took 3 from other atoms.", "r²SCAN+rVV10": 8.23, "RPBE": 5.16, "rev-vdW-DF2": 7.5}, {"member": "5.2 per nm², or 1/3 for each (1×1) cell of the unreconstructed face", "note": "Bonds cut: 9 Ir–Ir and 8 Ir–Cl. It had 1 of its 3 ligands, and took 2 from other atoms. With the rest in its lowest known form it would be 7.54 eV in r²SCAN+rVV10.", "r²SCAN+rVV10": 7.97, "RPBE": 4.86, "rev-vdW-DF2": 7.23}, {"member": "7.9 per nm², or 1/2 for each (1×1) cell of the unreconstructed face", "note": "Bonds cut: 9 Ir–Ir and 4 Ir–Cl. It had 1 of its 3 ligands, but by the net change it left 1 of those behind, and took 3 from other atoms. With the rest in its lowest known form it would be 6.41 eV in r²SCAN+rVV10.", "r²SCAN+rVV10": 6.85, "RPBE": 3.74, "rev-vdW-DF2": 6.34}, {"member": "11.8 per nm², or 3/4 for each (1×1) cell of the unreconstructed face", "note": "Bonds cut: 1 Ir–Ir and 3 Ir–Cl. It had 3 of its 3 ligands already.", "r²SCAN+rVV10": 2.98, "RPBE": 0.81, "rev-vdW-DF2": 2.88}, {"member": "15.7 per nm², or 1 for each (1×1) cell of the unreconstructed face", "note": "Bonds cut: 4 Ir–Cl. It had 3 of its 3 ligands already. Its own record lists a doubt.", "r²SCAN+rVV10": 3.69, "RPBE": 1.32, "rev-vdW-DF2": 3.41}], "agreement": {"margin": 0.03, "all methods": {"on_each_member's_sign": {"agree": 5, "disagree": 0}, "on_each_pair's_order": {"agree": 10, "disagree": 0}}, "RPBE against r²SCAN+rVV10": {"on_each_member's_sign": {"agree": 5, "disagree": 0}, "on_each_pair's_order": {"agree": 10, "disagree": 0}, "mean_difference": -2.77, "mean_absolute_difference_as_percent_of_the_mean_size": 46.5, "mean_absolute_difference_in_changes_between_members_as_percent_of_their_mean_size": 17.7}, "rev-vdW-DF2 against r²SCAN+rVV10": {"on_each_member's_sign": {"agree": 5, "disagree": 0}, "on_each_pair's_order": {"agree": 10, "disagree": 0}, "mean_difference": -0.472, "mean_absolute_difference_as_percent_of_the_mean_size": 7.9, "mean_absolute_difference_in_changes_between_members_as_percent_of_their_mean_size": 11.7}}}, {"quantity": "the energy to take off IrCl₂(g), in eV", "methods_and_checks": ["r²SCAN+rVV10. Each value is one local removal from the lowest structure that a search found, with ligands from within 5 Å. What stays behind was only relaxed, so a value is an upper bound, and can jump by several eV between members with the atom that was within reach and how well its hole heals. All the methods share those structures, so their agreement doesn't make such a jump a trend in etching. None has been checked against a measurement. RPBE and rev-vdW-DF2 are single points on the r²SCAN+rVV10 structures and lattice, and of those only rev-vdW-DF2 has dispersion. The cell keeps the untreated lattice, so a modified layer can be strained. Energies have no zero-point, thermal or spin–orbit terms, and none is a barrier."], "members": [{"member": "11.8 per nm², or 3/4 for each (1×1) cell of the unreconstructed face", "note": "Bonds cut: 1 Ir–Ir and 3 Ir–Cl. It had 2 of its 2 ligands already.", "r²SCAN+rVV10": 3.07, "RPBE": 1.59, "rev-vdW-DF2": 3.24}, {"member": "15.7 per nm², or 1 for each (1×1) cell of the unreconstructed face", "note": "Bonds cut: 4 Ir–Cl. It had 2 of its 2 ligands already.", "r²SCAN+rVV10": 3.32, "RPBE": 1.84, "rev-vdW-DF2": 3.37}], "agreement": {"margin": 0.03, "all methods": {"on_each_member's_sign": {"agree": 2, "disagree": 0}, "on_each_pair's_order": {"agree": 1, "disagree": 0}}, "RPBE against r²SCAN+rVV10": {"on_each_member's_sign": {"agree": 2, "disagree": 0}, "on_each_pair's_order": {"agree": 1, "disagree": 0}, "mean_difference": -1.48, "mean_absolute_difference_as_percent_of_the_mean_size": 46.3, "mean_absolute_difference_in_changes_between_members_as_percent_of_their_mean_size": 0.0}, "rev-vdW-DF2 against r²SCAN+rVV10": {"on_each_member's_sign": {"agree": 2, "disagree": 0}, "on_each_pair's_order": {"agree": 1, "disagree": 0}, "mean_difference": 0.11, "mean_absolute_difference_as_percent_of_the_mean_size": 3.4, "mean_absolute_difference_in_changes_between_members_as_percent_of_their_mean_size": 48.0}}}]}